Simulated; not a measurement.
{"formula": "Tl3Pr2DyTe6", "space_group": "C2/m", "property": "band gap", "method": {"name": "HSE06, without phonons or spin–orbit coupling, but for the values that name the coupling", "program": "our DFT code", "known_error": "In our tests on six semiconductors with 4f electrons in the core, HSE06's gap was narrower than the measured one, mostly an edge of absorption, by 0.35 eV on average and by up to 0.6."}, "notes": ["Real 4f levels can lie within the gap, and absorb light below it.", "Coordinates of k are in the reciprocal axes of the conventional cell.", "The remaining notes are on the crystal's structure and ground state.", "Pr and Dy are calculated as trivalent, with their 4f electrons held in the core, so those moments and levels are left out. Their PAW files are pslibrary's, regenerated with an added f projector that was set by agreement with VASP.", "The ground state's values with spin–orbit coupling are our DFT code's without it, plus the changes that VASP finds in r²SCAN, since our DFT code can't add it with our PAW files that hold 4f electrons in the core."], "caution": "The crystal's structure or ground state is in some doubt; see the notes after the results.", "values": {"band_gap_eV": 0.94, "gap_type": "indirect", "valence_top_at": "zone-boundary point k = (0, 0, 0.5)", "conduction_bottom_at": "zone-boundary point k = (0.5, 0.5, −0.5)", "least_direct_gap_eV": 1.73, "least_direct_gap_at": "zone-boundary point k = (0, 0, 0.5)", "band_gap_with_spin_orbit_eV": 0.83, "least_direct_gap_with_spin_orbit_eV": 1.53}, "structure": {"cell": {"a": 7.811, "b": 13.525, "c": 8.483, "beta": 107.87}, "sites": [["Tl", "2a", 0, 0, 0], ["Tl", "4g", 0, 0.3301, 0], ["Pr", "4h", 0, 0.1661, 0.5], ["Dy", "2d", 0, 0.5, 0.5], ["Te", "4i", 0.2513, 0, 0.7239], ["Te", "8j", 0.2353, 0.3382, 0.7208]], "relaxed_in": "r²SCAN+rVV10", "starting_structure": "a calculated one from the Alexandria database"}, "ground_state": {"method": "r²SCAN+rVV10", "program": "our DFT code", "energy_above_hull_meV_per_atom": 3, "band_gap_eV": 0.72, "band_gap_with_spin_orbit_eV": 0.61, "magnetic_order_without_4f_moments": "none"}, "notes_on_the_results": {"notes": ["The gap with spin–orbit coupling is HSE06's, less the 0.11 eV that the coupling takes from the gap in VASP's r²SCAN on this structure. That is only an estimate, and may be too wide, since VASP's band edges weren't searched for. The least direct gap with it is estimated in the same way. The coupling can't be added in our DFT code, since our PAW files with 4f electrons in the core are only scalar-relativistic.", "The remaining notes are on the crystal's structure and ground state.", "The ground state's band edges weren't searched for again with spin–orbit coupling, so its gap with that may be too wide."]}, "run_times": {"this_property": ["Our DFT code, HSE06 single point with band energies (12 atoms, 36 k-points, bands at 4 k-points): 66 s on 32 vCPUs (AMD EPYC)."]}}